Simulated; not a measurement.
{"formula": "PdCr2Te4", "space_group": "Fd-3m", "property": "band gap", "method": {"name": "HSE06, without phonons or spin–orbit coupling", "program": "dft", "known_error": "In our tests HSE06 left no gap in two magnets that are measured to have one of about 1 eV or more."}, "notes": ["The calculation keeps the crystal's symmetry, so it could miss a gap that needs orbitals or charges to order, or atoms to pair.", "Spin–orbit coupling, which is left out, can open a gap in a partly filled 4d or 5d shell.", "The remaining notes are on the crystal's structure and ground state.", "r²SCAN+rVV10 can give a metal moments that are too large, or that the real one lacks, and can choose the wrong order."], "values": {"band_gap_eV": 0.0}, "structure": {"origin_choice": 2, "cell": {"a": 11.232}, "sites": [["Pd", "8a", 0.125, 0.125, 0.125], ["Cr", "16d", 0.5, 0.5, 0.5], ["Te", "32e", 0.2587, 0.2587, 0.2587]], "relaxed_in": "r²SCAN+rVV10", "starting_structure": "a calculated one from the Alexandria database"}, "ground_state": {"method": "r²SCAN+rVV10", "program": "dft", "energy_above_hull_meV_per_atom": 57, "band_gap_eV": 0.0, "band_gap_with_spin_orbit_eV": 0.0, "magnetic_order": "ferromagnetic"}, "notes_on_the_results": {"notes": ["Neither spin has a gap at the Fermi level in HSE06.", "The remaining notes are on the crystal's structure and ground state.", "The crystal's relaxation began in space group I4_1/amd with 14 atoms in the primitive cell, and ended within 0.03 Å of the higher symmetry of space group Fd-3m."]}, "run_times": {"this_property": ["HSE06 single point with band energies, 2 runs (14 atoms, 75 k-points, bands at 7 k-points, spin-polarised): 66 s to 2.3 min each on 32 vCPUs.", "PBEsol+U single point, 6 runs (14 atoms, 2×2×2 k-mesh, spin-polarised): 9 to 13 s each on 4 vCPUs (AMD EPYC), summing to 66 s.", "PBEsol+U search for the lowest filling of the orbitals (14 atoms, 2×2×2 k-mesh, spin-polarised, light settings): 1.9 min on 4 vCPUs (AMD EPYC).", "Together these used 2.0 vCPU-hours."]}}